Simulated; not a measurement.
{"formula": "CsPbBr3", "space_group": "Pnma", "property": "relaxed structure and ground state", "method": {"name": "r²SCAN+D3", "program": "dft", "in_general": "The crystal is relaxed with density functional theory in a plane-wave PAW code, using r²SCAN+D3, with spin. That is r²SCAN, a meta-GGA functional, with the D3(BJ) correction for dispersion forces. DFT starts from a learned potential's guess (PET-MAD or PET-OMat) where that lies near the starting structure, and from the starting structure too where the guess goes far. A few collinear magnetic orders are tried wherever a moment survives, and the relaxation keeps the starting symmetry unless such an order lowers it. All this is at 0 K, for perfectly ordered crystals, without zero-point energy, spin–orbit coupling or a Hubbard U. D3 adds an attraction between pairs of atoms, whose strength goes by their elements and their numbers of neighbours. It is used with Becke–Johnson damping and without its three-body term. D4 has one, but its pair terms differ too, since they depend on charges and have other fitted numbers. In the binding between layers, chains or molecules, that difference outweighed the triples in about half of 38 crystals that we compared. For some elements the pairs' strength can change abruptly with the number of neighbours, which put steps of up to 75 meV per atom in the energies of their measured crystals as we scaled the cells. Such steps turned up with Cr, Mn, Fe, Co, Ni, Ge, Mo, Tc, Ru, Pd, In, Sn, W, Re, Tl and Pb, though seldom with some of them.", "caveats": ["Spin–orbit coupling, which is left out, may narrow this gap. In our tests on 186 insulators with lead, pooled over methods from PBE and r²SCAN to hybrids and G₀W₀, it took 0.3 eV off the gap in the median, and up to 1.4."]}, "notes": ["The dispersion term of r²SCAN+D3 can change abruptly with an atom's number of neighbours. As we scaled measured crystals' cells, this put steps of up to 6 meV per atom in the energies of some with Pb. We didn't check this crystal or its elements' references for such a step. One could make its cell and energy wrong."], "structure": {"cell": {"a": 8.429, "b": 11.745, "c": 8.004}, "sites": [["Cs", "4c", 0.0683, 0.25, 0.4779], ["Pb", "4a", 0, 0, 0], ["Br", "4c", 0.4935, 0.25, 0.5715], ["Br", "8d", 0.1989, 0.5368, 0.6938]], "relaxed_in": "r²SCAN+D3", "starting_structure": "a measured one from the Crystallography Open Database", "before_relaxation": {"space_group": "Pnma", "cell": {"a": 8.244, "b": 11.735, "c": 8.198}, "sites": [["Cs", "4c", 0.031, 0.25, 0.493], ["Pb", "4a", 0, 0, 0], ["Br", "4c", 0.4963, 0.25, 0.5455], ["Br", "8d", 0.2065, 0.5239, 0.7061]]}}, "values": {"volume_Å3_per_atom": 39.62, "density_g_per_cm3": 4.86, "formation_energy_eV_per_atom": -1.49, "band_gap_eV": 2.39, "least_direct_gap_eV": 2.39, "magnetic_order": "none"}, "measured": ["Measured at an unlisted temperature: a = 8.244 Å, b = 11.735 Å and c = 8.198 Å (Stoumpos et al., Crystal Growth & Design, 2013; COD 4510745). The relaxed volume is 0.1% smaller. In the measured cell, the relaxed fractional coordinates put every atom within 0.34 Å of its measured place."], "notes_on_the_results": {"notes": ["Relaxed CsPbBr₃: space group Pnma, 20 atoms in the primitive cell, 39.62 Å³ per atom, 4.86 g/cm³", "Neighbours: Cs has 9 Br (8 at 3.64 to 3.94 and 1 at 4.44 Å) [1 more Br at 4.90 Å]. Pb has 6 Br (2 at 2.99, 2 at 3.00 and 2 at 3.01 Å) [PbBr₆ octahedron]. Br1 has 2 Pb at 2.99 Å (158° apart) and 3 Cs (2 at 3.66 and 1 at 4.44 Å). Br2 has 2 Pb at 3.00 and 3.01 Å (151° apart) and 3 Cs (1 at 3.64, 1 at 3.91 and 1 at 3.94 Å).", "DFT ends in this structure both from the starting structure and from a learned potential's guess.", "Formation energy: −1.490 eV per atom, from bcc Cs (space group Im-3m), fcc Pb (space group Fm-3m) and solid Br₂ (space group Cmce).", "Magnetism: no moments survive from a start with parallel spins.", "Band gap (r²SCAN+D3): 2.39 eV, direct, at Γ. Spin–orbit coupling, which is left out, may narrow this gap. In our tests on 186 insulators with lead, pooled over methods from PBE and r²SCAN to hybrids and G₀W₀, it took 0.3 eV off the gap in the median, and up to 1.4."]}, "run_times": {"this_calculation": ["r²SCAN+D3 single point, 2 runs (20 atoms, 18 k-points, spin-polarised): 57 to 59 s each on 4 vCPUs (AMD EPYC).", "r²SCAN+D3 relaxation, 2 runs (20 atoms): 30 s (72 k-points, 3 steps) and 51 s (18 k-points, 7 steps) on 16 vCPUs.", "r²SCAN+D3 relaxation (20 atoms, 8 k-points, 7 steps): 1.7 min on 4 vCPUs (Intel Xeon).", "r²SCAN+D3 single point with band energies (20 atoms, 18 k-points, bands at 47 k-points): 17 s on 16 vCPUs (AMD EPYC).", "r²SCAN+D3 single point with band energies (20 atoms, 18 k-points, bands at 4 k-points): 15 s on 4 vCPUs (AMD EPYC).", "s-dftd3, D3 dispersion energies at several volumes (20 atoms): 1 s on 4 vCPUs (AMD EPYC).", "Together these used 42 vCPU-minutes."]}}